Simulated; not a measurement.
{"formula": "PrSbTe", "space_group": "P4/nmm", "property": "surface energy and work function", "of": {"face": "(1 0 0)", "termination": "half a plane of PrSbTe, with PrSbTe at 2.17 Å beneath it as cut"}, "method": {"name": "r²SCAN+rVV10 on a slab", "program": "our DFT code", "known_error": "In our r²SCAN tests, work functions were 0.2 eV too low on average and up to 0.7 (37 faces of 16 crystals), and five elements' mean surface energies within 21% of measurement; compounds' are untested."}, "notes": ["The surface stress is rough: in our test on one face of a metal, it went from 0.8 to 1.9 N/m with the mesh and the thickness.", "The cut leaves half of one plane on each side, and a face that ends in a whole plane can have very different values.", "The cut breaks 9.6 Pr–Te (3.22 Å), 7.2 Pr–Sb (3.43 Å) and 4.8 Sb–Sb (3.07 Å) bonds per nm², for the two new faces together.", "The slab is bare and stoichiometric. A learned potential (PET-OMat) chose its cut and starting positions, from which r²SCAN+rVV10 relaxed it. A reconstruction may have been missed, and no other thickness was tried.", "The values leave out spin–orbit coupling.", "The remaining notes are on the crystal's structure and ground state.", "Pr is calculated as trivalent, with its 4f electrons held in the core, so their moment and levels are left out. Its PAW file is pslibrary's, regenerated with an added f projector that was set by agreement with VASP.", "The ground state's values with spin–orbit coupling are our DFT code's without it, plus the changes that VASP finds in r²SCAN, since our DFT code can't add it with our PAW files that hold 4f electrons in the core."], "structure": {"origin_choice": 2, "cell": {"a": 4.341, "c": 9.627}, "sites": [["Pr", "2c", 0.25, 0.25, 0.2758], ["Sb", "2a", 0.75, 0.25, 0], ["Te", "2c", 0.25, 0.25, 0.6233]], "relaxed_in": "r²SCAN+rVV10", "starting_structure": "a calculated one from the Materials Project", "slab": {"atoms": 48, "thickness_A": 17.4, "surface_cell": {"a": 8.68, "b": 9.63, "gamma": 90.0}}}, "values": {"surface_energy_J_per_m2": 1.0, "work_function_eV": 4.19, "tensile_surface_stress_averaged_over_directions_N_per_m": 0.8, "outer_atoms_move_out_from_slab_middle_A": {"Pr": -0.32, "Sb": -0.19, "Te": 0.14}}, "ground_state": {"method": "r²SCAN+rVV10", "program": "our DFT code", "energy_above_hull_meV_per_atom": 0, "magnetic_order_without_4f_moments": "none"}, "notes_on_the_results": {"notes": ["Another cut of this face gives 0.95 J/m²."]}, "run_times": {"this_property": ["The learned potential PET-OMat, first guess at the structure, which DFT may not use (6 atoms): 9 s on 4 vCPUs (AMD EPYC).", "The learned potential PET-OMat, screening and relaxations of candidate slabs, 3 runs (at most 128 atoms): from 36 s (1 face) to 1.7 min (12 faces) on 16 vCPUs (AMD EPYC), summing to 2.9 min.", "Our DFT code, r²SCAN+rVV10 relaxation in a fixed cell, 4 runs (cell with vacuum): from 17 s (12 atoms, 81 k-points, 6 steps) to 2.5 min (48 atoms, 20 k-points, 6 steps) on 16 vCPUs (AMD EPYC), summing to 4.8 min.", "Our DFT code, r²SCAN+rVV10 single point, 6 runs: from 14 s (12 atoms, 169 k-points, cell with vacuum) to 2.4 min (48 atoms, 42 k-points, cell with vacuum) on 16 vCPUs (AMD EPYC), summing to 4.8 min.", "Our DFT code, r²SCAN+rVV10 single point, 2 runs (6 atoms): 17 s (1,183 k-points) and 29 s (1,170 k-points) on 4 vCPUs (AMD EPYC).", "Our DFT code, r²SCAN+rVV10 single point with band energies, 2 runs (24 atoms, 78 k-points, bands at 21 k-points, cell with vacuum): 54 to 71 s each on 16 vCPUs (AMD EPYC).", "Together these used 4.0 vCPU-hours.", "These runs were for 4 cuts of its faces together."]}}